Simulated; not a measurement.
{"formula": "Hg3PF6", "space_group": "P-31m", "property": "plasma frequency and Fermi velocity", "method": {"name": "r²SCAN", "program": "The DFT code and BoltzTraP2 26.3.1", "known_error": "In our tests on 28 metals, its plasma frequencies missed the measured ones by 13% in the median and were mostly too high, most of all in the magnets Fe and FeSn, at 1.7 and 2.6 times the measured."}, "notes": ["BoltzTraP2 interpolated the bands from 7456 irreducible k-points. The sums over the Fermi surface are at 300 K, without spin–orbit coupling. The plasma frequency is Drude's, unscreened. All electrons are taken to have one mean free path λ, which isn't calculated. Correlations that make electrons heavier are left out."], "caution": "Some of these results are doubtful; see the notes after them.", "structure": {"cell": {"a": 5.101, "c": 7.163}, "sites": [["Hg", "1a", 0, 0, 0], ["Hg", "2c", "1/3", "2/3", 0], ["P", "1b", 0, 0, 0.5], ["F", "6k", 0.2589, 0, 0.3691]], "relaxed_in": "r²SCAN", "starting_structure": "a calculated one, made by putting other elements into a structure from the Materials Project or the Crystallography Open Database and relaxing it with the learned potential PET-OMat"}, "values": {"plasma_frequency_eV": 5.82, "rms_fermi_velocity_1e5_m_per_s": 16.4, "resistivity_times_mean_free_path_1e-16_ohm_m2": 23.8, "lowest_plasma_frequency_eV": 0.08, "highest_plasma_frequency_eV": 7.13, "resistivity_times_mean_free_path_along_best_axis_1e-16_ohm_m2": 15.9, "resistivity_times_mean_free_path_along_worst_axis_1e-16_ohm_m2": null}, "ground_state": {"method": "r²SCAN", "program": "dft", "energy_above_hull_meV_per_atom": 15, "magnetic_order": "none"}, "notes_on_the_results": {"notes": ["The plasma frequency is 7.13 eV in the ab plane and 0.08 along c, with a root mean square of 5.82. On their own k-mesh, these sums have 0.078 states per eV and atom at the Fermi level.", "The resistivity times λ is 15.9 × 10⁻¹⁶ Ω m² in the ab plane and over 100000 along c, with a harmonic mean of 23.8. A product of over 999 isn't given as a value, since it is only rough, and the k-mesh's noise can make it far too low.", "A plasma frequency under 0.2 eV may be mostly the k-mesh's noise."]}, "run_times": {"this_property": ["r²SCAN single point with band energies (10 atoms, 294 k-points, bands at 69 k-points): 22 s on 4 vCPUs (Intel Xeon).", "r²SCAN single point with band energies, 16 runs (10 atoms, 294 k-points): from 10 s (bands at 140 k-points) to 52 s (bands at 1,243 k-points) on 16 vCPUs (Intel Xeon), summing to 6.9 min.", "BoltzTraP2, band interpolation and Boltzmann transport, 5 runs (10 atoms, 2 bands): from 6 s (69 irreducible k-points) to 49 s (2,662 irreducible k-points) on 4 vCPUs (AMD EPYC), summing to 76 s.", "BoltzTraP2, band interpolation and Boltzmann transport (10 atoms, 2 bands, 7,456 irreducible k-points): 3.1 min on 32 vCPUs (Intel Xeon).", "Together these used 3.6 vCPU-hours."]}}